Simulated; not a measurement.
{"series": "On α-AlF₃(01-12) with one added AlF₃ unit, a reagent hands one Br to one Al atom, and leaves with one of the surface's halogen atoms", "what_changes": "the reagent", "about": "These values are gathered from the members' own records, and the series may have further members that aren't given here. A pair of members is compared in the methods that have both. The methods disagree on it if two put it in opposite orders, each by more than any stated margin, and it's otherwise too close to tell if one is within that margin. Signs are counted likewise. A percentage is null where the mean size is within the margin. Agreement between methods doesn't show that they're right.", "quantities": [{"quantity": "the barrier from the lowest earlier minimum on the surface to the saddle, in eV", "methods_and_checks": ["A model of a step in thermal atomic layer etching. Materials and reagents are varied systematically, so this pair needn't be a known or workable etch. A star marks what is bound to the surface. Each gas is the one written molecule, though some would condense or form dimers, as those of Al and Ga do strongly. Plane-wave PAW DFT on slabs in the DFT code, with no zero-point terms. A learned potential proposed the structures, r²SCAN+rVV10 converged them, and any other method is a single point on those. This sort missed our check against the temperatures at which chlorosilanes begin to exchange Cl for F on fluoride powders, which tests only an order. Over 14 cases, the path's highest point over the free reagent in r²SCAN+rVV10 put 16 of 22 like pairs (73%) in the measured order, where the mark was 75% and chance gives 50%. No other reagent or sort of surface was tested. Si(CH₃)₄, which doesn't react, lay above SiCl₄ on 5 of the 5 fluorides that have both values, where the mark was 5 of 6. No single step's measured barrier was found. RPBE has no dispersion term, so can put a state that dispersion binds, as it does a large adsorbed molecule, far too high. The methods' agreement is therefore also counted without it. On bare oxides alone, it found a lower one in 4 of 7. "], "members": [{"member": "BBr₃", "note": "No reliable value was found."}, {"member": "HBr", "note": "F* + HBr → Br* + HF. H goes to a terminal F of the same Al atom. Its own record lists a doubt. It counts from the gas bound at another site.", "r²SCAN+rVV10": 1.58, "HSE06-D3(BJ)": 1.54, "rev-vdW-DF2": 1.45, "RPBE": 1.13, "ωB97M-V": 1.56}, {"member": "SiBr₄", "note": "F* + SiBr₄ → Br* + SiFBr₃. Si goes to a bridging F of the same Al atom. No path was converged up to one of its minima, so a higher saddle may lie there. In r²SCAN+rVV10 another proposed path, which wasn't followed, has a saddle 0.5 eV lower. Its own record lists a doubt. It counts from the gas bound at another site.", "r²SCAN+rVV10": 1.44, "HSE06-D3(BJ)": 1.41, "rev-vdW-DF2": 1.26, "RPBE": 1.01, "ωB97M-V": 1.41}], "agreement": {"margin": 0.03, "all methods but RPBE": {"on_each_member's_sign": {"agree": 2, "disagree": 0}, "on_each_pair's_order": {"agree": 1, "disagree": 0}}, "all methods": {"on_each_member's_sign": {"agree": 2, "disagree": 0}, "on_each_pair's_order": {"agree": 1, "disagree": 0}}, "HSE06-D3(BJ) against r²SCAN+rVV10": {"on_each_member's_sign": {"agree": 2, "disagree": 0}, "on_each_pair's_order": {"agree": 1, "disagree": 0}, "mean_difference": -0.035, "mean_absolute_difference_as_percent_of_the_mean_size": 2.3, "mean_absolute_difference_in_changes_between_members_as_percent_of_their_mean_size": 7.1}, "rev-vdW-DF2 against r²SCAN+rVV10": {"on_each_member's_sign": {"agree": 2, "disagree": 0}, "on_each_pair's_order": {"agree": 1, "disagree": 0}, "mean_difference": -0.155, "mean_absolute_difference_as_percent_of_the_mean_size": 10.3, "mean_absolute_difference_in_changes_between_members_as_percent_of_their_mean_size": 35.7}, "ωB97M-V against r²SCAN+rVV10": {"on_each_member's_sign": {"agree": 2, "disagree": 0}, "on_each_pair's_order": {"agree": 1, "disagree": 0}, "mean_difference": -0.025, "mean_absolute_difference_as_percent_of_the_mean_size": 1.7, "mean_absolute_difference_in_changes_between_members_as_percent_of_their_mean_size": 7.1}, "RPBE against r²SCAN+rVV10": {"on_each_member's_sign": {"agree": 2, "disagree": 0}, "on_each_pair's_order": {"agree": 1, "disagree": 0}, "mean_difference": -0.44, "mean_absolute_difference_as_percent_of_the_mean_size": 29.1, "mean_absolute_difference_in_changes_between_members_as_percent_of_their_mean_size": 14.3}}}, {"quantity": "the largest rise on the whole way from the reactants to the products, any desorption included, in eV", "methods_and_checks": ["A model of a step in thermal atomic layer etching. Materials and reagents are varied systematically, so this pair needn't be a known or workable etch. A star marks what is bound to the surface. Each gas is the one written molecule, though some would condense or form dimers, as those of Al and Ga do strongly. Plane-wave PAW DFT on slabs in the DFT code, with no zero-point terms. A learned potential proposed the structures, r²SCAN+rVV10 converged them, and any other method is a single point on those. This sort missed our check against the temperatures at which chlorosilanes begin to exchange Cl for F on fluoride powders, which tests only an order. Over 14 cases, the path's highest point over the free reagent in r²SCAN+rVV10 put 16 of 22 like pairs (73%) in the measured order, where the mark was 75% and chance gives 50%. No other reagent or sort of surface was tested. Si(CH₃)₄, which doesn't react, lay above SiCl₄ on 5 of the 5 fluorides that have both values, where the mark was 5 of 6. No single step's measured barrier was found. RPBE has no dispersion term, so can put a state that dispersion binds, as it does a large adsorbed molecule, far too high. The methods' agreement is therefore also counted without it. On bare oxides alone, it found a lower one in 4 of 7. "]}, {"quantity": "the saddle's energy from the gas, in eV", "methods_and_checks": ["A model of a step in thermal atomic layer etching. Materials and reagents are varied systematically, so this pair needn't be a known or workable etch. A star marks what is bound to the surface. Each gas is the one written molecule, though some would condense or form dimers, as those of Al and Ga do strongly. Plane-wave PAW DFT on slabs in the DFT code, with no zero-point terms. A learned potential proposed the structures, r²SCAN+rVV10 converged them, and any other method is a single point on those. This sort missed our check against the temperatures at which chlorosilanes begin to exchange Cl for F on fluoride powders, which tests only an order. Over 14 cases, the path's highest point over the free reagent in r²SCAN+rVV10 put 16 of 22 like pairs (73%) in the measured order, where the mark was 75% and chance gives 50%. No other reagent or sort of surface was tested. Si(CH₃)₄, which doesn't react, lay above SiCl₄ on 5 of the 5 fluorides that have both values, where the mark was 5 of 6. No single step's measured barrier was found. RPBE has no dispersion term, so can put a state that dispersion binds, as it does a large adsorbed molecule, far too high. The methods' agreement is therefore also counted without it. On bare oxides alone, it found a lower one in 4 of 7. "], "members": [{"member": "BBr₃", "note": "F* + BBr₃ → Br* + BFBr₂. B goes to a terminal F of the same Al atom. No path was converged up to one of its minima, so a higher saddle may lie there. Its own record lists a doubt.", "r²SCAN+rVV10": 0.14, "HSE06-D3(BJ)": 0.13, "rev-vdW-DF2": 0.27, "RPBE": 0.8, "ωB97M-V": 0.09}, {"member": "HBr", "note": "F* + HBr → Br* + HF. H goes to a terminal F of the same Al atom. Its own record lists a doubt.", "r²SCAN+rVV10": 0.57, "HSE06-D3(BJ)": 0.61, "rev-vdW-DF2": 0.62, "RPBE": 0.88, "ωB97M-V": 0.72}, {"member": "SiBr₄", "note": "F* + SiBr₄ → Br* + SiFBr₃. Si goes to a bridging F of the same Al atom. No path was converged up to one of its minima, so a higher saddle may lie there. In r²SCAN+rVV10 another proposed path, which wasn't followed, has a saddle 0.5 eV lower. Its own record lists a doubt.", "r²SCAN+rVV10": 0.72, "HSE06-D3(BJ)": 0.65, "rev-vdW-DF2": 0.69, "RPBE": 1.34, "ωB97M-V": 0.69}], "agreement": {"margin": 0.03, "all methods but RPBE": {"on_each_member's_sign": {"agree": 3, "disagree": 0}, "on_each_pair's_order": {"agree": 2, "disagree": 0, "too_close_to_tell": 1}}, "all methods": {"on_each_member's_sign": {"agree": 3, "disagree": 0}, "on_each_pair's_order": {"agree": 2, "disagree": 0, "too_close_to_tell": 1}}, "HSE06-D3(BJ) against r²SCAN+rVV10": {"on_each_member's_sign": {"agree": 3, "disagree": 0}, "on_each_pair's_order": {"agree": 3, "disagree": 0}, "mean_difference": -0.0133, "mean_absolute_difference_as_percent_of_the_mean_size": 8.4, "mean_absolute_difference_in_changes_between_members_as_percent_of_their_mean_size": 19.0}, "rev-vdW-DF2 against r²SCAN+rVV10": {"on_each_member's_sign": {"agree": 3, "disagree": 0}, "on_each_pair's_order": {"agree": 3, "disagree": 0}, "mean_difference": 0.05, "mean_absolute_difference_as_percent_of_the_mean_size": 14.7, "mean_absolute_difference_in_changes_between_members_as_percent_of_their_mean_size": 27.6}, "ωB97M-V against r²SCAN+rVV10": {"on_each_member's_sign": {"agree": 3, "disagree": 0}, "on_each_pair's_order": {"agree": 2, "disagree": 0, "too_close_to_tell": 1}, "mean_difference": 0.0233, "mean_absolute_difference_as_percent_of_the_mean_size": 16.1, "mean_absolute_difference_in_changes_between_members_as_percent_of_their_mean_size": 34.5}, "RPBE against r²SCAN+rVV10": {"on_each_member's_sign": {"agree": 3, "disagree": 0}, "on_each_pair's_order": {"agree": 3, "disagree": 0}, "mean_difference": 0.53, "mean_absolute_difference_as_percent_of_the_mean_size": 111.2, "mean_absolute_difference_in_changes_between_members_as_percent_of_their_mean_size": 60.3}}}, {"quantity": "the adsorption energy, in eV", "methods_and_checks": ["A model of a step in thermal atomic layer etching. Materials and reagents are varied systematically, so this pair needn't be a known or workable etch. A star marks what is bound to the surface. Each gas is the one written molecule, though some would condense or form dimers, as those of Al and Ga do strongly. Plane-wave PAW DFT on slabs in the DFT code, with no zero-point terms. A learned potential proposed the structures, r²SCAN+rVV10 converged them, and any other method is a single point on those. This sort missed our check against the temperatures at which chlorosilanes begin to exchange Cl for F on fluoride powders, which tests only an order. Over 14 cases, the path's highest point over the free reagent in r²SCAN+rVV10 put 16 of 22 like pairs (73%) in the measured order, where the mark was 75% and chance gives 50%. No other reagent or sort of surface was tested. Si(CH₃)₄, which doesn't react, lay above SiCl₄ on 5 of the 5 fluorides that have both values, where the mark was 5 of 6. No single step's measured barrier was found. RPBE has no dispersion term, so can put a state that dispersion binds, as it does a large adsorbed molecule, far too high. The methods' agreement is therefore also counted without it. On bare oxides alone, it found a lower one in 4 of 7. "], "members": [{"member": "BBr₃", "note": "F* + BBr₃ → Br* + BFBr₂. The gas is bound as an adduct, by its B to the surface's F. Its own record lists a doubt.", "r²SCAN+rVV10": -1.24, "HSE06-D3(BJ)": -1.21, "rev-vdW-DF2": -0.92, "RPBE": 0.22, "ωB97M-V": -1.23}, {"member": "HBr", "note": "F* + HBr → Br* + HF. Its own record lists a doubt.", "r²SCAN+rVV10": -1.01, "HSE06-D3(BJ)": -0.93, "rev-vdW-DF2": -0.83, "RPBE": -0.25, "ωB97M-V": -0.84}, {"member": "SiBr₄", "note": "F* + SiBr₄ → Br* + SiFBr₃. Its own record lists a doubt.", "r²SCAN+rVV10": -0.72, "HSE06-D3(BJ)": -0.76, "rev-vdW-DF2": -0.57, "RPBE": 0.33, "ωB97M-V": -0.72}], "agreement": {"margin": 0.03, "all methods but RPBE": {"on_each_member's_sign": {"agree": 3, "disagree": 0}, "on_each_pair's_order": {"agree": 3, "disagree": 0}}, "all methods": {"on_each_member's_sign": {"agree": 1, "disagree": 2}, "on_each_pair's_order": {"agree": 2, "disagree": 1}}, "HSE06-D3(BJ) against r²SCAN+rVV10": {"on_each_member's_sign": {"agree": 3, "disagree": 0}, "on_each_pair's_order": {"agree": 3, "disagree": 0}, "mean_difference": 0.0233, "mean_absolute_difference_as_percent_of_the_mean_size": 5.1, "mean_absolute_difference_in_changes_between_members_as_percent_of_their_mean_size": 23.1}, "rev-vdW-DF2 against r²SCAN+rVV10": {"on_each_member's_sign": {"agree": 3, "disagree": 0}, "on_each_pair's_order": {"agree": 3, "disagree": 0}, "mean_difference": 0.217, "mean_absolute_difference_as_percent_of_the_mean_size": 21.9, "mean_absolute_difference_in_changes_between_members_as_percent_of_their_mean_size": 32.7}, "ωB97M-V against r²SCAN+rVV10": {"on_each_member's_sign": {"agree": 3, "disagree": 0}, "on_each_pair's_order": {"agree": 3, "disagree": 0}, "mean_difference": 0.06, "mean_absolute_difference_as_percent_of_the_mean_size": 6.1, "mean_absolute_difference_in_changes_between_members_as_percent_of_their_mean_size": 32.7}, "RPBE against r²SCAN+rVV10": {"on_each_member's_sign": {"agree": 1, "disagree": 2}, "on_each_pair's_order": {"agree": 2, "disagree": 1}, "mean_difference": 1.09, "mean_absolute_difference_as_percent_of_the_mean_size": 110.1, "mean_absolute_difference_in_changes_between_members_as_percent_of_their_mean_size": 134.6}}}, {"quantity": "the reaction energy, in eV", "methods_and_checks": ["A model of a step in thermal atomic layer etching. Materials and reagents are varied systematically, so this pair needn't be a known or workable etch. A star marks what is bound to the surface. Each gas is the one written molecule, though some would condense or form dimers, as those of Al and Ga do strongly. Plane-wave PAW DFT on slabs in the DFT code, with no zero-point terms. A learned potential proposed the structures, r²SCAN+rVV10 converged them, and any other method is a single point on those. This sort missed our check against the temperatures at which chlorosilanes begin to exchange Cl for F on fluoride powders, which tests only an order. Over 14 cases, the path's highest point over the free reagent in r²SCAN+rVV10 put 16 of 22 like pairs (73%) in the measured order, where the mark was 75% and chance gives 50%. No other reagent or sort of surface was tested. Si(CH₃)₄, which doesn't react, lay above SiCl₄ on 5 of the 5 fluorides that have both values, where the mark was 5 of 6. No single step's measured barrier was found. RPBE has no dispersion term, so can put a state that dispersion binds, as it does a large adsorbed molecule, far too high. The methods' agreement is therefore also counted without it. On bare oxides alone, it found a lower one in 4 of 7. "], "members": [{"member": "BBr₃", "note": "F* + BBr₃ → Br* + BFBr₂. Its own record lists a doubt.", "r²SCAN+rVV10": -0.34, "HSE06-D3(BJ)": -0.37, "rev-vdW-DF2": -0.28, "RPBE": -0.28, "ωB97M-V": -0.39}, {"member": "HBr", "note": "F* + HBr → Br* + HF. Its own record lists a doubt.", "r²SCAN+rVV10": 0.36, "HSE06-D3(BJ)": 0.23, "rev-vdW-DF2": 0.36, "RPBE": 0.34, "ωB97M-V": 0.32}, {"member": "SiBr₄", "note": "F* + SiBr₄ → Br* + SiFBr₃. The surface after is in the lowest form that was found with the ligand on that atom, and not the path's own. Its own record lists a doubt.", "r²SCAN+rVV10": -0.19, "rev-vdW-DF2": -0.12, "RPBE": -0.12, "HSE06-D3(BJ)": -0.17, "ωB97M-V": -0.22}], "agreement": {"margin": 0.03, "all methods but RPBE": {"on_each_member's_sign": {"agree": 3, "disagree": 0}, "on_each_pair's_order": {"agree": 3, "disagree": 0}}, "all methods": {"on_each_member's_sign": {"agree": 3, "disagree": 0}, "on_each_pair's_order": {"agree": 3, "disagree": 0}}, "HSE06-D3(BJ) against r²SCAN+rVV10": {"on_each_member's_sign": {"agree": 3, "disagree": 0}, "on_each_pair's_order": {"agree": 3, "disagree": 0}, "mean_difference": -0.0467, "mean_absolute_difference_as_percent_of_the_mean_size": 20.2, "mean_absolute_difference_in_changes_between_members_as_percent_of_their_mean_size": 21.4}, "rev-vdW-DF2 against r²SCAN+rVV10": {"on_each_member's_sign": {"agree": 3, "disagree": 0}, "on_each_pair's_order": {"agree": 3, "disagree": 0}, "mean_difference": 0.0433, "mean_absolute_difference_as_percent_of_the_mean_size": 14.6, "mean_absolute_difference_in_changes_between_members_as_percent_of_their_mean_size": 10.0}, "ωB97M-V against r²SCAN+rVV10": {"on_each_member's_sign": {"agree": 3, "disagree": 0}, "on_each_pair's_order": {"agree": 3, "disagree": 0}, "mean_difference": -0.04, "mean_absolute_difference_as_percent_of_the_mean_size": 13.5, "mean_absolute_difference_in_changes_between_members_as_percent_of_their_mean_size": 2.9}, "RPBE against r²SCAN+rVV10": {"on_each_member's_sign": {"agree": 3, "disagree": 0}, "on_each_pair's_order": {"agree": 3, "disagree": 0}, "mean_difference": 0.0367, "mean_absolute_difference_as_percent_of_the_mean_size": 16.9, "mean_absolute_difference_in_changes_between_members_as_percent_of_their_mean_size": 12.9}}}]}